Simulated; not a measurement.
{"formula": "Na2Cu2SnS4", "space_group": "C2/m", "property": "band gap", "method": {"name": "HSE06, without phonons or spin–orbit coupling, but for the values that name the coupling", "program": "dft", "known_error": "In our tests on 80 compounds of Cu or Ag, HSE06 missed the measured gap by 0.35 eV on average, and was usually too narrow."}, "notes": ["The change that spin–orbit coupling makes to the gap is from HSE06 made self-consistent with it.", "The remaining notes are on the crystal's structure and ground state.", "r²SCAN puts Cu's and Ag's filled d levels too high, so such a compound's gap is typically 0.6 to 1.1 eV too narrow, and can close."], "values": {"band_gap_eV": 0.48, "gap_type": "direct", "valence_top_at": "Γ", "conduction_bottom_at": "Γ", "least_direct_gap_eV": 0.48, "band_gap_with_spin_orbit_eV": 0.48, "least_direct_gap_with_spin_orbit_eV": 0.48}, "structure": {"cell": {"a": 14.236, "b": 3.776, "c": 7.231, "beta": 116.93}, "sites": [["Na", "4i", 0.143, 0, 0.548], ["Cu", "4i", 0.3105, 0, 0.0296], ["Sn", "2a", 0, 0, 0], ["S", "4i", 0.2033, 0, 0.1915], ["S", "4i", 0.4893, 0, 0.2432]], "relaxed_in": "r²SCAN", "starting_structure": "a calculated one from the Alexandria database"}, "ground_state": {"method": "r²SCAN", "program": "dft", "energy_above_hull_meV_per_atom": 40, "band_gap_eV": 0.0, "band_gap_with_spin_orbit_eV": 0.0, "magnetic_order": "none"}, "run_times": {"this_property": ["HSE06 single point with band energies, 6 runs (9 atoms): from 11 s (72 k-points, bands at 5 k-points) to 39 s (48 k-points, bands at 5 k-points) on 16 vCPUs, summing to 2.7 min.", "HSE06 single point, 3 runs (9 atoms): from 13 s (48 k-points) to 27 s (108 k-points) on 16 vCPUs (Intel Xeon), summing to 57 s.", "HSE06+SOC single point with band energies, 2 runs (9 atoms, 72 k-points): 2.8 min (bands at 2 k-points) and 3.9 min (bands at 5 k-points) on 16 vCPUs (Intel Xeon).", "Together these used 2.8 vCPU-hours."]}}